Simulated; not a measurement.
{"formula": "Nb6Sn5", "space_group": "Immm", "property": "Bader charges", "method": {"name": "r²SCAN, with Bader's analysis of the density", "program": "our DFT code", "known_error": "In our tests on over 100 crystals, our DFT code's and VASP's mean charges of an element differed by 0.01 e in the median, and by about 0.3 e at most, in perchlorates, where our DFT code's match a calculation with all the electrons."}, "notes": ["Sites are numbered by element in the order of the structure's list, and are given only where an element's atoms differ by 0.05 e or more.", "A Bader charge is not an oxidation state: in a salt it's usually smaller, and in an alloy it also counts how the atoms share the space.", "Our own script averages the atoms' charges, and gives any maximum of the density on a bond between two like atoms of a non-metal or metalloid to those atoms.", "Electrons between the atoms, as in an electride, count as an atom's unless the density has a maximum there.", "The values leave out spin–orbit coupling."], "structure": {"cell": {"a": 5.66, "b": 9.265, "c": 16.882}, "sites": [["Nb", "4e", 0.2404, 0, 0], ["Nb", "4i", 0, 0, 0.3456], ["Nb", "8k", 0.25, 0.25, 0.25], ["Nb", "8l", 0, 0.2709, 0.0841], ["Sn", "4f", 0.2556, 0.5, 0], ["Sn", "4i", 0, 0, 0.1675], ["Sn", "4j", 0.5, 0, 0.2949], ["Sn", "8l", 0, 0.307, 0.396]], "relaxed_in": "r²SCAN", "starting_structure": "a calculated one from the Materials Project"}, "values": {"mean_charges_e": {"Nb": 0.55, "Sn": -0.66}, "charges_of_unlike_sites_e": {"Nb1": 0.5, "Nb2": 0.67, "Nb3": 0.48, "Nb4": 0.57, "Sn1": -0.58, "Sn2": -0.6, "Sn3": -0.86, "Sn4": -0.63}, "mean_basin_volumes_Å3": {"Nb": 17.2, "Sn": 23.7}}, "ground_state": {"method": "r²SCAN", "program": "our DFT code", "energy_above_hull_meV_per_atom": 0, "magnetic_order": "none"}, "run_times": {"this_property": ["Our DFT code, r²SCAN single point with Bader charges (22 atoms, 243 k-points): 23 s on 16 vCPUs (AMD EPYC)."]}}